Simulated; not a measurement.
{"formula": "Al4SnO7", "space_group": "Pmn2_1", "property": "piezoelectric response", "method": {"name": "r²SCAN, from the Berry phases and stresses of strained cells, the Born charges and the vibrations at Γ, at 0 K", "program": "dft", "known_error": "In our tests of r²SCAN on three crystals like wurtzite, d₃₃ was 2 to 20% from the measured one, and a soft crystal's coefficients, or those whose electrons' and atoms' parts largely cancel, can be much further off."}, "notes": ["The coefficients are the independent ones of one domain, in Voigt's notation, with x along a and y in the plane of a and b. e is for a held strain, and d for a free crystal.", "The values leave out spin–orbit coupling.", "The remaining notes are on the crystal's structure and ground state.", "The gap in r²SCAN is typically 20 to 30% too narrow, by our tests."], "caution": "Some of these results are doubtful; see the notes after them.", "structure": {"cell": {"a": 12.64, "b": 5.177, "c": 4.966}, "sites": [["Al", "4b", 0.1207, 0.1699, 0], ["Al", "4b", 0.2443, 0.6732, 0.0139], ["Sn", "2a", 0, 0.6663, 0.3401], ["O", "2a", 0, 0.3104, 0.1005], ["O", "4b", 0.1237, 0.8375, 0.0835], ["O", "4b", 0.1479, 0.1957, 0.6646], ["O", "4b", 0.2199, 0.3643, 0.1676]], "relaxed_in": "r²SCAN", "starting_structure": "a calculated one from the Alexandria database"}, "values": {"largest_longitudinal_e_C_per_m2": 1.02, "largest_longitudinal_d_pC_per_N": 11.2, "largest_shear_d_pC_per_N": 8.1, "size_of_hydrostatic_d_pC_per_N": 11.5, "largest_longitudinal_g_mV_m_per_N": 181, "largest_thickness_coupling_k2_percent": 18.5, "largest_shear_thickness_coupling_k2_percent": 5.2, "largest_clamped_film_e31f_C_per_m2": 0.21, "largest_harvesting_figure_GPa": 0.7, "e_C_per_m2": {"e15": -0.13, "e24": -0.16, "e31": -0.19, "e32": -0.22, "e33": -1.02}, "d_pC_per_N": {"d15": -4.4, "d24": -6.8, "d31": -0.5, "d32": 0.2, "d33": -11.2}, "elastic_constants_GPa": {"C11": 128, "C12": 36.7, "C13": 11.9, "C22": 140, "C23": 20.1, "C33": 90.4, "C44": 22.9, "C55": 30.1, "C66": 46.5}}, "ground_state": {"method": "r²SCAN", "program": "dft", "energy_above_hull_meV_per_atom": 110, "magnetic_order": "none"}, "notes_on_the_results": {"notes": ["The longitudinal e is largest in size along c, at −1.02 C/m². Of that, +0.38 comes from the electrons with the atoms held, and −1.40 from the atoms' shifts.", "A plate's most nearly longitudinal thickness vibration has a coupling k² of up to 18.5%, with the plate's normal along c. Along it, the static permittivity with the cell held is 5.7, and the stiffness against stretching is 90 GPa. A shear thickness vibration's k² is up to 5.2%, with the normal along (x, y, z) = (0.00, 0.74, 0.67). Its motion is along (x, y, z) = (0.00, −0.47, 0.88), with an e of 0.39 C/m² in size and a stiffness at zero field of 43.1 GPa. The static permittivity along that normal is 7.2.", "In a film that its substrate holds in the plane, the transverse coefficient e₃₁,f, which is the charge on its faces for a stretch in the plane, is up to 0.21 C/m² in size, with the film's normal along (x, y, z) = (0.80, 0.00, 0.59). With that normal, e₃₁,f is −0.21 C/m² for a stretch along (x, y, z) = (−0.59, 0.00, 0.80), against −0.03 for one across that. Of the −0.21, +0.05 comes from the electrons with the atoms held, and −0.26 from the atoms' shifts, to which the vibration at 691 cm⁻¹ (53% O and 47% Al, by kinetic energy) gives −0.13. The harvesting figure e₃₁,f²/ε is up to 0.7 GPa, with the normal along (x, y, z) = (0.80, 0.00, 0.60), where the film's relative permittivity is 7.1.", "In size, the largest longitudinal d is 11.2 pC/N, along c. The largest voltage coefficient g of a plate with electrodes on its faces, which is d over the free crystal's permittivity, both along its normal, is 181 mV m/N, along c. The largest shear coefficient of any cut is 8.1 pC/N in size, with the field along (x, y, z) = (0.00, 0.76, 0.65), and the shear in a plane that contains the field. The hydrostatic coefficient, which is the polarisation that an equal pressure on all sides gives, is 11.5 pC/N in size. For a field along the polar axis, in whichever sense gives the larger result, the least of the three principal strain coefficients is −0.2 pC/N. That is no further from zero than its error of 0.8 pC/N, so its sign isn't settled."]}, "run_times": {"this_property": ["r²SCAN DFPT Γ-point phonons, permittivity and Born charges with their ground state (24 atoms, 32 k-points, further k-points of its own for the field's response): 62 s on 16 vCPUs (AMD EPYC).", "r²SCAN single point with Berry-phase polarisation, 7 runs (24 atoms, 50 k-points): 48 to 80 s each on 4 vCPUs (AMD EPYC), summing to 7.3 min.", "Together these used 46 vCPU-minutes."]}}